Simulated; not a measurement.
{"material": "monolayer WSe₂ on Pt(111)", "family": "contacts to monolayer semiconductors", "design": {"channel": "WSe2", "contact": "Pt", "face": null}, "system": "monolayer WSe₂ on Pt(111)", "channel": "WSe₂", "contact": "Pt", "contact_structure": "fcc", "contact_face": "(111)", "method": "One unstrained sheet on a slab of the contact, relaxed in r²SCAN+rVV10 by our DFT code, with 0.1 eV of Gaussian smearing, from a structure that the learned potential PET-MAD had chosen and relaxed. The free sheet's HSE06 band edges, with spin–orbit shifts from r²SCAN in VASP, are placed by the electrostatic potential at the sheet's innermost atoms. The values are the cells' weighted mean.", "check_against_measurements": {"summary": "Against published spectra of 18 monolayers on clean conductors (such as those of Bruix et al.), hole barriers were 0.20 eV off (root mean square, and 0.64 at worst), and the change from one channel to another 0.13 eV off, while three monolayer transistors' electron barriers (Xing et al. and Liu et al.) were 0.16 to 0.63 eV under the calculated ones. The change from one contact to another is much less sure: in those spectra it was 0.23 eV off, no better than predicting no change (0.20), and in devices, mostly of thicker flakes that were calculated as one sheet, it was 0.34 eV off against 0.42, a gain that rests on one laboratory's series, with only 5 of 14 large calculated changes measured at half their size or more. One more measured contact gave no result, as its relaxation didn't settle. A later comparison, with one spectrum each of MoSSe, WSSe, PtTe₂, phosphorene, arsenene and PbI₂ (such as that of Sakano et al.), was worse: their hole barriers were 0.38 eV off (0.73 for phosphorene), and a change of channel 0.41 eV, against 0.73 for predicting none. Beyond those, only the dichalcogenides of Mo and W, PtSe₂, InSe and GaSe were compared. The other properties, the metallic compounds and most of the other contacts weren't.", "properties": {"electron barrier": {"bar": "missed, with an error of 0.23 eV in a change of contact in spectra, against 0.20 for predicting no change, though it met the bar in devices and, over all the spectra, for a change of channel", "least_change_taken_as_resolved": "0.45 eV"}, "hole barrier": {"bar": "missed, with an error of 0.23 eV in a change of contact in spectra, against 0.20 for predicting no change, though it met the bar in devices and, over all the spectra, for a change of channel", "least_change_taken_as_resolved": "0.45 eV"}}, "failed": {"a barrier's change between two contacts, against spectra": "an error in a change of 0.23 eV, against a bar of 0.40 and 0.20 for predicting no change, though it beat that against devices"}}, "limits": "This is an ideal, clean and static contact to an undoped sheet, unlike a metal that is evaporated straight onto one. The free sheet's edges are moved rigidly, which leaves out the contact's screening of the gap and the mixing of their states. Barriers read from transistors can be far lower. Only Fe, Co and Ni have spin, and no charge density wave is looked for. The sheet can shift one thin slab's work function by up to about 0.3 eV.", "caution": "Some of these results are doubtful; see the notes after them.", "definitions": "The electron barrier is the sheet's conduction edge less the Fermi level, and the hole barrier the Fermi level less its valence edge. The spacing is between the two facing planes of atoms. The work of separation parts the two without letting either relax.", "free_sheet": {"lattice_A": [3.299, 3.299], "ionisation_energy_eV": 5.229, "electron_affinity_eV": 3.48}, "values": {"electron_barrier_eV": 1.19, "hole_barrier_eV": 0.56, "work_function_of_slab_underside_eV": 5.859, "vacuum_level_change_on_adding_sheet_eV": -1.197, "rigid_work_of_separation_J_per_m2": 0.931, "spacing_between_outer_planes_A": 2.628}, "cells": [{"contact_thickness": "4 planes", "contact_strains": [-0.011, -0.011], "area_A2": 84.82, "weight": 0.5, "values": {"electron_barrier_eV": 1.183, "hole_barrier_eV": 0.567, "work_function_of_slab_underside_eV": 5.857, "vacuum_level_change_on_adding_sheet_eV": -1.206, "rigid_work_of_separation_J_per_m2": 0.917, "spacing_between_outer_planes_A": 2.642}, "largest_force_eV_per_A": 0.011, "structure_from_learned_potential": {"cell_A": [[9.896, 0.0, 0.0], [-4.948, 8.57, 0.0], [0.0, 0.0, 26.928]], "symbols": ["W", "Se", "Se", "W", "Se", "Se", "W", "Se", "Se", "W", "Se", "Se", "W", "Se", "Se", "W", "Se", "Se", "W", "Se", "Se", "W", "Se", "Se", "W", "Se", "Se", "Pt", "Pt", "Pt", "Pt", "Pt", "Pt", "Pt", "Pt", "Pt", "Pt", "Pt", "Pt", "Pt", "Pt", "Pt", "Pt", "Pt", "Pt", "Pt", "Pt", "Pt", "Pt", "Pt", "Pt", "Pt", "Pt", "Pt", "Pt", "Pt", "Pt", "Pt", "Pt", "Pt", "Pt", "Pt", "Pt", "Pt", "Pt", "Pt", "Pt", "Pt", "Pt", "Pt", "Pt", "Pt", "Pt", "Pt", "Pt", "Pt", "Pt", "Pt", "Pt"], "positions_A": [[4.892, 3.35, 18.244], [4.888, 5.252, 19.915], [4.875, 5.265, 16.57], [3.227, 6.203, 18.247], [3.236, 8.105, 19.915], [3.2, 8.098, 16.572], [1.573, 9.043, 18.244], [1.591, 10.952, 19.911], [1.592, 10.949, 16.574], [8.202, 3.322, 18.245], [8.182, 5.228, 19.916], [8.206, 5.201, 16.575], [6.538, 6.185, 18.234], [6.539, 8.094, 19.9], [6.539, 8.095, 16.571], [4.886, 9.051, 18.235], [4.903, 10.946, 19.917], [4.924, 10.952, 16.574], [11.501, 3.342, 18.248], [11.487, 5.241, 19.928], [11.483, 5.243, 16.589], [9.832, 6.177, 18.248], [9.826, 8.089, 19.916], [9.814, 8.07, 16.572], [8.191, 9.051, 18.236], [8.198, 10.953, 19.916], [8.207, 10.988, 16.573], [0.01, -0.016, 13.927], [2.65, 0.661, 13.934], [0.714, 2.629, 14.032], [-1.156, 4.658, 14.035], [-3.027, 6.614, 13.932], [5.342, 1.324, 13.96], [3.412, 3.256, 14.028], [1.536, 5.269, 14.064], [-0.349, 7.299, 14.029], [7.983, 1.983, 13.962], [6.097, 3.95, 13.958], [4.226, 5.894, 14.017], [2.336, 7.907, 14.022], [3.806, 7.472, 11.655], [-3.426, 8.131, 11.655], [-0.381, 1.538, 11.655], [7.612, 3.516, 11.655], [5.709, 5.494, 11.655], [4.187, 0.22, 11.655], [2.284, 2.198, 11.655], [0.381, 4.175, 11.655], [-1.522, 6.153, 11.655], [6.851, 0.879, 11.655], [4.948, 2.857, 11.655], [3.045, 4.835, 11.655], [1.142, 6.812, 11.655], [2.664, 6.373, 9.347], [5.329, 7.032, 9.347], [8.374, 0.44, 9.347], [6.471, 2.417, 9.347], [4.568, 4.395, 9.347], [-1.903, 7.691, 9.347], [1.142, 1.099, 9.347], [-0.761, 3.077, 9.347], [-2.664, 5.054, 9.347], [0.761, 8.351, 9.347], [3.806, 1.758, 9.347], [1.903, 3.736, 9.347], [0.0, 5.714, 9.347], [1.522, 5.274, 7.0], [4.187, 5.933, 7.0], [2.284, 7.911, 7.0], [5.329, 1.318, 7.0], [3.426, 3.296, 7.0], [-3.045, 6.593, 7.0], [0.0, 0.0, 7.0], [7.993, 1.978, 7.0], [6.09, 3.956, 7.0], [-0.381, 7.252, 7.0], [2.664, 0.659, 7.0], [0.761, 2.637, 7.0], [-1.142, 4.615, 7.0]]}, "structure_after_dft": {"cell_A": [[9.896, 0.0, 0.0], [-4.948, 8.57, 0.0], [0.0, 0.0, 26.928]], "symbols": ["W", "Se", "Se", "W", "Se", "Se", "W", "Se", "Se", "W", "Se", "Se", "W", "Se", "Se", "W", "Se", "Se", "W", "Se", "Se", "W", "Se", "Se", "W", "Se", "Se", "Pt", "Pt", "Pt", "Pt", "Pt", "Pt", "Pt", "Pt", "Pt", "Pt", "Pt", "Pt", "Pt", "Pt", "Pt", "Pt", "Pt", "Pt", "Pt", "Pt", "Pt", "Pt", "Pt", "Pt", "Pt", "Pt", "Pt", "Pt", "Pt", "Pt", "Pt", "Pt", "Pt", "Pt", "Pt", "Pt", "Pt", "Pt", "Pt", "Pt", "Pt", "Pt", "Pt", "Pt", "Pt", "Pt", "Pt", "Pt", "Pt", "Pt", "Pt", "Pt"], "positions_A": [[4.895, 3.348, 18.281], [4.891, 5.254, 19.939], [4.877, 5.263, 16.597], [3.233, 6.203, 18.274], [3.237, 8.104, 19.939], [3.198, 8.098, 16.597], [1.576, 9.044, 18.28], [1.592, 10.951, 19.946], [1.593, 10.948, 16.612], [8.2, 3.32, 18.279], [8.183, 5.228, 19.939], [8.21, 5.196, 16.597], [6.541, 6.186, 18.264], [6.539, 8.094, 19.929], [6.542, 8.094, 16.598], [4.889, 9.047, 18.264], [4.904, 10.943, 19.938], [4.925, 10.953, 16.596], [11.501, 3.337, 18.276], [11.487, 5.241, 19.94], [11.483, 5.243, 16.603], [9.83, 6.18, 18.276], [9.823, 8.089, 19.94], [9.816, 8.07, 16.598], [8.189, 9.051, 18.266], [8.198, 10.953, 19.94], [8.21, 10.992, 16.598], [0.002, -0.013, 13.905], [2.649, 0.662, 13.911], [0.715, 2.626, 13.992], [-1.164, 4.647, 13.998], [-3.038, 6.61, 13.908], [5.336, 1.33, 13.922], [3.416, 3.263, 13.987], [1.528, 5.272, 14.038], [-0.364, 7.296, 13.988], [7.976, 1.978, 13.926], [6.096, 3.947, 13.922], [4.218, 5.902, 13.974], [2.318, 7.912, 13.981], [3.806, 7.472, 11.625], [-3.426, 8.131, 11.625], [-0.381, 1.538, 11.625], [7.612, 3.516, 11.625], [5.709, 5.494, 11.625], [4.187, 0.22, 11.625], [2.284, 2.198, 11.625], [0.381, 4.175, 11.625], [-1.522, 6.153, 11.625], [6.851, 0.879, 11.625], [4.948, 2.857, 11.625], [3.045, 4.835, 11.625], [1.142, 6.812, 11.625], [2.664, 6.373, 9.335], [5.329, 7.032, 9.335], [8.374, 0.44, 9.335], [6.471, 2.417, 9.335], [4.568, 4.395, 9.335], [-1.903, 7.691, 9.335], [1.142, 1.099, 9.335], [-0.761, 3.077, 9.335], [-2.664, 5.054, 9.335], [0.761, 8.351, 9.335], [3.806, 1.758, 9.335], [1.903, 3.736, 9.335], [0.0, 5.714, 9.335], [1.522, 5.274, 7.019], [4.187, 5.933, 7.019], [2.284, 7.911, 7.019], [5.329, 1.318, 7.019], [3.426, 3.296, 7.019], [-3.045, 6.593, 7.019], [0.0, 0.0, 7.019], [7.993, 1.978, 7.019], [6.09, 3.956, 7.019], [-0.381, 7.252, 7.019], [2.664, 0.659, 7.019], [0.761, 2.637, 7.019], [-1.142, 4.615, 7.019]]}}, {"contact_thickness": "5 planes", "contact_strains": [-0.011, -0.011], "area_A2": 84.82, "weight": 0.5, "values": {"electron_barrier_eV": 1.197, "hole_barrier_eV": 0.553, "work_function_of_slab_underside_eV": 5.861, "vacuum_level_change_on_adding_sheet_eV": -1.187, "rigid_work_of_separation_J_per_m2": 0.945, "spacing_between_outer_planes_A": 2.614}, "largest_force_eV_per_A": 0.009, "structure_from_learned_potential": {"cell_A": [[9.896, 0.0, 0.0], [-4.948, 8.57, 0.0], [0.0, 0.0, 29.264]], "symbols": ["W", "Se", "Se", "W", "Se", "Se", "W", "Se", "Se", "W", "Se", "Se", "W", "Se", "Se", "W", "Se", "Se", "W", "Se", "Se", "W", "Se", "Se", "W", "Se", "Se", "Pt", "Pt", "Pt", "Pt", "Pt", "Pt", "Pt", "Pt", "Pt", "Pt", "Pt", "Pt", "Pt", "Pt", "Pt", "Pt", "Pt", "Pt", "Pt", "Pt", "Pt", "Pt", "Pt", "Pt", "Pt", "Pt", "Pt", "Pt", "Pt", "Pt", "Pt", "Pt", "Pt", "Pt", "Pt", "Pt", "Pt", "Pt", "Pt", "Pt", "Pt", "Pt", "Pt", "Pt", "Pt", "Pt", "Pt", "Pt", "Pt", "Pt", "Pt", "Pt", "Pt", "Pt", "Pt", "Pt", "Pt", "Pt", "Pt", "Pt", "Pt", "Pt", "Pt", "Pt", "Pt"], "positions_A": [[4.887, 3.353, 20.578], [4.884, 5.255, 22.249], [4.869, 5.268, 18.905], [3.221, 6.206, 20.582], [3.23, 8.108, 22.249], [3.194, 8.1, 18.907], [1.568, 9.045, 20.579], [1.586, 10.953, 22.245], [1.587, 10.951, 18.907], [8.197, 3.323, 20.579], [8.177, 5.229, 22.25], [8.202, 5.201, 18.91], [6.532, 6.187, 20.567], [6.534, 8.096, 22.234], [6.534, 8.097, 18.903], [4.882, 9.053, 20.568], [4.899, 10.946, 22.251], [4.921, 10.954, 18.909], [11.498, 3.344, 20.584], [11.482, 5.242, 22.264], [11.479, 5.244, 18.925], [9.826, 6.177, 20.583], [9.819, 8.09, 22.25], [9.809, 8.07, 18.907], [8.185, 9.052, 20.569], [8.196, 10.955, 22.25], [8.203, 10.991, 18.908], [0.01, -0.017, 16.262], [2.648, 0.661, 16.268], [0.711, 2.629, 16.367], [-1.156, 4.659, 16.369], [-3.027, 6.614, 16.266], [5.342, 1.325, 16.293], [3.411, 3.255, 16.362], [1.535, 5.269, 16.399], [-0.349, 7.301, 16.365], [7.982, 1.982, 16.295], [6.097, 3.949, 16.292], [4.227, 5.892, 16.354], [2.336, 7.906, 16.358], [3.806, 7.472, 13.984], [-3.426, 8.131, 13.984], [-0.381, 1.538, 13.984], [7.612, 3.516, 13.984], [5.709, 5.494, 13.984], [4.187, 0.22, 13.984], [2.284, 2.198, 13.984], [0.381, 4.175, 13.984], [-1.522, 6.153, 13.984], [6.851, 0.879, 13.984], [4.948, 2.857, 13.984], [3.045, 4.835, 13.984], [1.142, 6.812, 13.984], [2.664, 6.373, 11.669], [5.329, 7.032, 11.669], [8.374, 0.44, 11.669], [6.471, 2.417, 11.669], [4.568, 4.395, 11.669], [-1.903, 7.691, 11.669], [1.142, 1.099, 11.669], [-0.761, 3.077, 11.669], [-2.664, 5.054, 11.669], [0.761, 8.351, 11.669], [3.806, 1.758, 11.669], [1.903, 3.736, 11.669], [0.0, 5.714, 11.669], [1.522, 5.274, 9.354], [4.187, 5.933, 9.354], [2.284, 7.911, 9.354], [5.329, 1.318, 9.354], [3.426, 3.296, 9.354], [-3.045, 6.593, 9.354], [0.0, 0.0, 9.354], [7.993, 1.978, 9.354], [6.09, 3.956, 9.354], [-0.381, 7.252, 9.354], [2.664, 0.659, 9.354], [0.761, 2.637, 9.354], [-1.142, 4.615, 9.354], [0.381, 4.175, 7.0], [3.045, 4.835, 7.0], [1.142, 6.812, 7.0], [4.187, 0.22, 7.0], [2.284, 2.198, 7.0], [5.709, 5.494, 7.0], [3.806, 7.472, 7.0], [6.851, 0.879, 7.0], [4.948, 2.857, 7.0], [-1.522, 6.153, 7.0], [-3.426, 8.131, 7.0], [-0.381, 1.538, 7.0], [7.612, 3.516, 7.0]]}, "structure_after_dft": {"cell_A": [[9.896, 0.0, 0.0], [-4.948, 8.57, 0.0], [0.0, 0.0, 29.264]], "symbols": ["W", "Se", "Se", "W", "Se", "Se", "W", "Se", "Se", "W", "Se", "Se", "W", "Se", "Se", "W", "Se", "Se", "W", "Se", "Se", "W", "Se", "Se", "W", "Se", "Se", "Pt", "Pt", "Pt", "Pt", "Pt", "Pt", "Pt", "Pt", "Pt", "Pt", "Pt", "Pt", "Pt", "Pt", "Pt", "Pt", "Pt", "Pt", "Pt", "Pt", "Pt", "Pt", "Pt", "Pt", "Pt", "Pt", "Pt", "Pt", "Pt", "Pt", "Pt", "Pt", "Pt", "Pt", "Pt", "Pt", "Pt", "Pt", "Pt", "Pt", "Pt", "Pt", "Pt", "Pt", "Pt", "Pt", "Pt", "Pt", "Pt", "Pt", "Pt", "Pt", "Pt", "Pt", "Pt", "Pt", "Pt", "Pt", "Pt", "Pt", "Pt", "Pt", "Pt", "Pt", "Pt"], "positions_A": [[4.891, 3.35, 20.589], [4.885, 5.257, 22.247], [4.874, 5.264, 18.903], [3.229, 6.207, 20.58], [3.233, 8.108, 22.247], [3.193, 8.103, 18.904], [1.571, 9.048, 20.588], [1.587, 10.954, 22.255], [1.588, 10.952, 18.917], [8.195, 3.322, 20.587], [8.178, 5.232, 22.246], [8.203, 5.198, 18.904], [6.535, 6.19, 20.572], [6.534, 8.096, 22.238], [6.537, 8.097, 18.903], [4.886, 9.05, 20.572], [4.9, 10.946, 22.246], [4.918, 10.954, 18.903], [11.498, 3.338, 20.581], [11.483, 5.243, 22.245], [11.479, 5.246, 18.912], [9.824, 6.182, 20.581], [9.819, 8.091, 22.248], [9.812, 8.075, 18.904], [8.184, 9.052, 20.574], [8.193, 10.955, 22.248], [8.208, 10.993, 18.905], [0.001, -0.012, 16.236], [2.651, 0.663, 16.242], [0.719, 2.626, 16.326], [-1.161, 4.644, 16.331], [-3.038, 6.607, 16.239], [5.334, 1.33, 16.258], [3.417, 3.268, 16.322], [1.528, 5.272, 16.368], [-0.367, 7.294, 16.322], [7.977, 1.976, 16.263], [6.097, 3.947, 16.259], [4.218, 5.905, 16.31], [2.314, 7.913, 16.316], [3.806, 7.472, 13.951], [-3.426, 8.131, 13.951], [-0.381, 1.538, 13.951], [7.612, 3.516, 13.951], [5.709, 5.494, 13.951], [4.187, 0.22, 13.951], [2.284, 2.198, 13.951], [0.381, 4.175, 13.951], [-1.522, 6.153, 13.951], [6.851, 0.879, 13.951], [4.948, 2.857, 13.951], [3.045, 4.835, 13.951], [1.142, 6.812, 13.951], [2.664, 6.373, 11.664], [5.329, 7.032, 11.664], [8.374, 0.44, 11.664], [6.471, 2.417, 11.664], [4.568, 4.395, 11.664], [-1.903, 7.691, 11.664], [1.142, 1.099, 11.664], [-0.761, 3.077, 11.664], [-2.664, 5.054, 11.664], [0.761, 8.351, 11.664], [3.806, 1.758, 11.664], [1.903, 3.736, 11.664], [0.0, 5.714, 11.664], [1.522, 5.274, 9.374], [4.187, 5.933, 9.374], [2.284, 7.911, 9.374], [5.329, 1.318, 9.374], [3.426, 3.296, 9.374], [-3.045, 6.593, 9.374], [0.0, 0.0, 9.374], [7.993, 1.978, 9.374], [6.09, 3.956, 9.374], [-0.381, 7.252, 9.374], [2.664, 0.659, 9.374], [0.761, 2.637, 9.374], [-1.142, 4.615, 9.374], [0.381, 4.175, 7.048], [3.045, 4.835, 7.048], [1.142, 6.812, 7.048], [4.187, 0.22, 7.048], [2.284, 2.198, 7.048], [5.709, 5.494, 7.048], [3.806, 7.472, 7.048], [6.851, 0.879, 7.048], [4.948, 2.857, 7.048], [-1.522, 6.153, 7.048], [-3.426, 8.131, 7.048], [-0.381, 1.538, 7.048], [7.612, 3.516, 7.048]]}}], "notes_on_the_results": {"notes": ["some of the sheet's atoms lie about a bond's length from the contact's, so mixed states may lie in its gap"]}, "run_times": ["starting structure from the learned potential PET-MAD, 2 runs (79 to 92 atoms): 35 to 44 s each on 16 vCPUs (AMD EPYC).", "r²SCAN+rVV10 relaxation in our DFT code, 2 runs (79 to 92 atoms): 373 to 499 s each on 16 vCPUs (AMD EPYC).", "r²SCAN+rVV10 single point in our DFT code, 2 runs (79 to 92 atoms): 282 to 523 s each on 60 vCPUs (AMD EPYC).", "r²SCAN+rVV10 single points on the whole and its two parts in our DFT code, 2 runs (79 to 92 atoms): 233 to 387 s each on 16 vCPUs (AMD EPYC)."]}